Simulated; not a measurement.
{"formula": "NiNb2O6", "space_group": "Pbcn", "property": "the gap and the moments in HISS, a hybrid with two range separations", "method": {"name": "a middle-range hybrid, starting from the crystal as relaxed in r²SCAN+U (U = 2.4 eV on Ni)", "program": "dft", "run_in": "HISS", "in_general": "HISS has exact exchange only at middle range (Lucero et al., 2012). Spin–orbit coupling and zero-point motion are left out. Allowing for those, in our tests it usually beat HSE06 in main-group semiconductors above 1.5 eV (tetrahedral ones mostly within 0.3), copper and silver halides, and wide-gap ionic crystals, though there it stays too narrow. Narrower gaps were too wide, and transition-metal oxides' by up to 3 eV. The DFT code gives the levels and the moments, and our own scripts find the band edges among them.", "caveats": ["The authors of HISS fitted its three parameters partly to the band gaps of a small set of solids, and this crystal may have been among them."]}, "notes": ["The DFT code calculated the crystal as relaxed in r²SCAN+U, with no atom moved and in its magnetic order, in HISS, which has exact exchange only at middle range, on PBE: at most 36%, where two electrons are 0.8 Å apart, and none where they meet or are far apart."], "values": {"band_gap_by_HISS_in_eV": 4.96, "excess_of_the_least_direct_gap_over_the_band_gap_by_HISS_in_eV": 0.35}, "structure": {"cell": {"a": 14.085, "b": 5.701, "c": 5.021}, "sites": [["Ni", "4c", 0, 0.1546, 0.25], ["Nb", "8d", 0.1589, 0.3173, 0.7456], ["O", "8d", 0.0787, 0.1155, 0.9109], ["O", "8d", 0.0945, 0.3929, 0.4214], ["O", "8d", 0.2442, 0.3763, 0.0751]], "relaxed_in": "r²SCAN+U (U = 2.4 eV on Ni)", "starting_structure": "a measured one from the Crystallography Open Database"}, "notes_on_the_results": {"notes": ["Band gap (HISS): 4.96 eV, from the top of the valence bands at a point near k = (0, 0.2, 0.28) in the majority spin to the bottom of the conduction bands at a point near k = (0, 0, 0.17) in the other. At their nearest, the two edges' k-points lie 0.26 Å⁻¹ apart. The least direct gap within one spin is 5.31 eV, at a point near k = (0, 0, 0.33). r²SCAN+U's own gap is 3.16 eV, and its least direct gap within one spin is 3.55 eV. Here k is in the reciprocal axes of the conventional cell.", "Moments in HISS: Ni 1.74 (1.70 before) μB, with a net moment of 2.00 μB per formula unit."]}, "run_times": {"this_calculation": ["HISS single point with band energies (36 atoms, 18 k-points, bands at 9 k-points, spin-polarised): 18 min on 16 vCPUs (Intel Xeon)."]}}